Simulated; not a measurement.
{"material": "amorphous Ga₂O₃", "defect": "Mo in place of Ga", "method": "These results are calculated by density functional theory, in the hybrid HSE06 unless a key names another functional. The film is modelled by 6 periodic cells, with no surface, which were chosen from 8 for a low energy and a wide gap. First the learned potential PET-MAD-S 1.6 quenched them from the melt at about 50 K/ps, with springs to keep hot anions from pairing. r²SCAN then aged each by keeping whichever of over 100 local disturbances lowered it, and r²SCAN+rVV10 relaxed it to zero stress. Plain r²SCAN then relaxed its atoms once more. Each site is a random Ga atom of a cell. The film only relaxes about the defect, and isn't melted or annealed with it, so an impurity that was there during growth may be bonded otherwise. Our plane-wave PAW DFT code relaxed each charge at fixed volume and spin, first in r²SCAN (500 eV) from distorted starts and from the neighbouring charges' structures, and then in HSE06 (450 eV) from the best of those, at the k-point (¼, ¼, ¼), with Γ too for the band edges. Spin–orbit coupling and zero-point motion are left out. Charged cells have Kumagai and Oba's correction, and vertical levels that of Gake et al., both in our own code, with the film's dielectric constants from perturbation theory in r²SCAN, at Γ in one to three of its cells.", "known_error": "In our tests, mostly on vacancies, H and main-group guests in oxides and nitrides, a site's thermodynamic level in HSE06 moved by 0.05 eV in VASP at the same structures (root mean square), by 0.2 in a cell four times as large, and by 0.2 with 60% more starts, which moved a mean of six sites by 0.1. Most hardly moved, and a few by 1 eV or more. Those starts moved HSE06's vertical levels by 0.4 eV, and formation energies in both HSE06 and r²SCAN by 0.2, apart from two sites in Si₃N₄. Where we compared them, HSE06's gaps of such cells lay from about 1.5 eV under measured ones (SiO₂ and AlN) to about 1 over (Nb₂O₅), so whether a level near an edge is in a real film's gap isn't settled.", "check_against_measurements": "In HSE06, eleven vertical levels in amorphous oxides were 0.9 eV from measured absorption, photoemission and detrapping energies (root mean square), which misses our bar of 0.6, though an absorption also has the attraction that these leave out. The error in a change was 1.2 eV, against 2.1 for predicting none. HSE06's thermodynamic levels in two silicate glasses failed against redox potentials in melts: under 80% of pairs were in order, and changes were worse than predicting none. A melt compensates each charge and these cells don't, and the errors follow the defect's charge, by about 1 eV for each unit.", "definitions": "A level is the Fermi level at which two relaxed charges are equal in energy, whatever barrier lies between them. A vertical level keeps the atoms of its first charge, and has no attraction between electron and hole. Each method's edges are its own highest filled and lowest empty levels of the same cell with nothing added. They can be tail states, and they and the film's own traps can lie on the miscoordinated atoms that a fast quench leaves. U is the level at which a charge gains an electron less that at which it loses one. It is given only at sites where every carrier is on or beside the defect, and the spin on the Mo changes in both steps with no bond between anions made or broken, so its mean needn't be the difference of the mean levels. A carrier counts as spread if under about half of it lies in a sphere of 15 atoms' volume. So small a cell can't hold a shallow, hydrogen-like state. A state with no unpaired electron is spin-restricted. Each method has its own state of each charge, which is the lowest that it found, except that one with a spread carrier has to be 0.7 eV lower to count, and one with a carrier trapped elsewhere 0.5 eV. Charges that weren't tried can be lower, as the film itself can trap further carriers. A bond is any contact within 0.45 Å of the covalent radii's sum that no third atom bridges at over 80°. Formation energies have the Fermi level at the method's own valence edge, and exchange atoms with bcc Mo and α-Ga. They leave out what the glass itself gained, where undoing the defect shows a gain. If the Mo held all the change, its formal valence would be the charge plus 3. An atom's spin or share is that in its Voronoi cell.", "charges_tried": ["+3", "+2", "+1", "0", "−1"], "site": "4 of 6", "place_angstrom": [9.98, 2.07, 9.99], "bonds_of_the_Ga_that_was_there_in_r2scan": "O at 1.89, O at 1.89, O at 1.89, O at 1.92, O at 2.03 Å", "the_host_cells_atoms_by_number_of_bonds_in_r2scan": {"Ga": {"4": 15, "5": 23, "6": 4}, "O": {"3": 53, "4": 10}}, "structure_before_relaxing_made_from_the_r2scan_host": {"lattice_angstrom": [[10.569, -0.073, -0.268], [-0.071, 10.594, 0.08], [-0.266, 0.076, 10.57]], "positions_angstrom": {"Ga1": [5.75, 8.42, 4.75], "Ga2": [0.6, 3.63, 4.98], "Ga3": [1.84, 9.27, 3.07], "Ga4": [3.6, 7.51, 6.93], "Ga5": [6.19, 9.57, 7.2], "Ga6": [1.08, 9.78, 0.24], "Ga7": [9.38, 9.26, 2.07], "Ga8": [5.06, 2.81, 3.34], "Ga9": [3.12, 1.49, 0.92], "Ga10": [7.86, 6.61, 6.37], "Ga11": [5.91, 2.19, 6.37], "Ga12": [7.28, 0.48, 4.23], "Ga13": [10.01, 6.97, 4.43], "Ga14": [1.47, 3.83, 9.96], "Ga15": [7.93, 7.07, 0.19], "Ga16": [7.8, 3.69, 4.24], "Ga17": [5.35, 0.47, 9.79], "Ga18": [3.54, 5.74, 9.87], "Ga19": [9.54, 4.31, 1.7], "Ga20": [6.12, 4.52, 1.06], "Ga21": [9.15, 9.82, 6.56], "Ga22": [0.94, 1.61, 7.55], "Ga23": [0.95, 8.21, 8.66], "Ga24": [3.84, 2.69, 8.31], "Ga25": [8.58, 10.05, 9.67], "Ga26": [7.16, 2.46, 9.34], "Ga27": [0.76, 6.53, 0.89], "Ga28": [4.34, 7.13, 2.34], "Ga29": [9.33, 5.62, 9.03], "Ga30": [4.71, 10.16, 2.38], "Ga31": [2.49, 4.43, 2.23], "Ga32": [7.83, 1.65, 1.48], "Ga33": [2.11, 6.01, 4.49], "Ga34": [7.45, 6.41, 3.06], "Ga35": [10.12, 1.03, 3.78], "Ga36": [4.97, 4.96, 5.73], "Ga37": [6.31, 5.44, 8.51], "Ga38": [8.95, 3.47, 7.28], "Ga39": [2.84, 1.27, 5.24], "Ga40": [1.12, 9.18, 5.79], "Ga41": [4.0, 8.6, 9.93], "O42": [0.43, -0.04, 6.88], "O43": [8.92, 7.64, 2.99], "O44": [-0.41, 0.32, 0.46], "O45": [7.54, 6.81, 8.97], "O46": [5.89, 4.25, 4.35], "O47": [6.12, 6.02, 6.78], "O48": [4.56, 4.07, 2.01], "O49": [2.29, 5.37, 0.38], "O50": [9.59, 3.0, 3.75], "O51": [5.73, 6.98, 3.63], "O52": [3.86, 1.63, 9.93], "O53": [7.19, 0.71, 10.33], "O54": [4.38, 1.34, 2.3], "O55": [2.17, 10.56, 1.52], "O56": [2.04, 2.95, 1.13], "O57": [0.43, 5.53, 5.16], "O58": [4.7, 8.76, 6.19], "O59": [2.31, 4.08, 4.12], "O60": [7.86, 4.58, 2.51], "O61": [4.3, 7.1, 0.54], "O62": [6.68, 6.37, 1.3], "O63": [6.91, 2.1, 3.29], "O64": [10.26, 9.3, 9.02], "O65": [3.53, 6.12, 5.72], "O66": [3.68, 8.76, 2.95], "O67": [2.22, 9.07, 9.74], "O68": [0.75, 8.31, 1.51], "O69": [6.37, 0.44, 5.93], "O70": [5.17, 9.58, 8.74], "O71": [8.52, 0.3, 2.54], "O72": [7.92, 9.82, 7.95], "O73": [8.43, 8.77, 0.51], "O74": [5.74, 1.76, 8.3], "O75": [0.14, 10.06, 3.44], "O76": [9.33, 5.82, 0.39], "O77": [2.75, 1.69, 7.1], "O78": [1.07, 1.89, 9.39], "O79": [8.8, 1.91, 8.52], "O80": [5.22, 4.94, 9.88], "O81": [4.89, 3.67, 7.04], "O82": [0.3, 6.75, 9.53], "O83": [6.77, 2.88, 0.52], "O84": [4.49, 2.01, 4.93], "O85": [3.97, 7.07, 8.64], "O86": [7.25, 8.35, 5.93], "O87": [0.05, 3.09, 6.8], "O88": [1.87, 8.08, 7.09], "O89": [2.86, 4.19, 8.85], "O90": [5.04, 9.78, 0.63], "O91": [2.44, 10.11, 4.85], "O92": [8.91, 0.4, 5.08], "O93": [0.57, 5.19, 2.26], "O94": [6.11, 9.78, 3.55], "O95": [9.38, 2.64, 0.97], "O96": [9.92, 8.24, 5.85], "O97": [7.6, 4.12, 8.68], "O98": [9.11, 5.48, 7.18], "O99": [8.26, 5.86, 4.7], "O100": [1.15, 1.82, 4.69], "O101": [10.25, 3.99, 9.39], "O102": [7.62, 3.04, 6.01], "O103": [1.25, 7.81, 4.33], "O104": [2.91, 6.18, 2.83], "Mo105": [9.98, 2.07, 9.99]}}, "gap_in_hse06_ev": 3.67, "gap_in_r2scan_ev": 2.52, "levels": [{"charges": "+3/+2", "above_valence_edge_in_hse06_ev": 1.45, "below_conduction_edge_in_hse06_ev": 2.23, "above_valence_edge_in_r2scan_ev": 0.83}, {"charges": "+2/+1", "above_valence_edge_in_hse06_ev": 2.49, "below_conduction_edge_in_hse06_ev": 1.19, "above_valence_edge_in_r2scan_ev": 1.81}, {"charges": "+1/0", "above_valence_edge_in_hse06_ev": 3.34, "below_conduction_edge_in_hse06_ev": 0.34, "above_valence_edge_in_r2scan_ev": 2.57}, {"charges": "0/−1", "above_valence_edge_in_hse06_ev": 4.51, "below_conduction_edge_in_hse06_ev": -0.84, "above_valence_edge_in_r2scan_ev": 3.45, "notes_on_hse06": ["Here it lies above the conduction edge, so charge −1 is at best metastable."]}], "vertical_levels": [{"from_charge": "+3", "to_charge": "+2", "above_valence_edge_in_hse06_ev": 2.93, "below_conduction_edge_in_hse06_ev": 0.75}, {"from_charge": "+2", "to_charge": "+3", "above_valence_edge_in_hse06_ev": 0.35, "below_conduction_edge_in_hse06_ev": 3.33}, {"from_charge": "+2", "to_charge": "+1", "above_valence_edge_in_hse06_ev": 3.7, "below_conduction_edge_in_hse06_ev": -0.02, "notes_on_hse06": ["Here it lies within the conduction band."]}, {"from_charge": "+1", "to_charge": "+2", "above_valence_edge_in_hse06_ev": 1.31, "below_conduction_edge_in_hse06_ev": 2.36}, {"from_charge": "0", "to_charge": "+1", "above_valence_edge_in_hse06_ev": 1.98, "below_conduction_edge_in_hse06_ev": 1.69}, {"from_charge": "−1", "to_charge": "0", "above_valence_edge_in_hse06_ev": 2.24, "below_conduction_edge_in_hse06_ev": 1.43}], "u_by_charge_in_hse06_ev": {"+2": 1.04, "+1": 0.85, "0": 1.18}, "states_in_hse06": [{"charge": "+3", "unpaired_electrons": 0, "lowest_of_the_charges_tried_at_fermi_levels": "below 1.45 eV", "formation_energy_in_r2scan_ev": -3.22, "correction_included_in_hse06_ev": 1.77, "bonds_of_the_added_Mo": "O at 1.73, O at 1.78, O at 1.79, O at 1.96, O at 2.00 Å", "other_minima": [{"uncorrected_energy_over_this_in_hse06_ev": 0.1, "unpaired_electrons": 0}], "unpaired_electrons_tried_in_either_method": [0], "starts": {"HSE06": 2, "r²SCAN": 8}, "largest_force_ev_per_angstrom": 0.025, "relaxed_positions_of_atoms_that_moved_over_0.15_angstrom": {"Ga6": [1.23, 9.59, 0.28], "Ga7": [9.28, 9.25, 2.21], "Ga10": [7.99, 6.76, 6.33], "Ga14": [1.52, 4.06, 10.0], "Ga21": [9.04, 9.64, 6.44], "Ga22": [0.87, 1.55, 7.11], "Ga26": [6.97, 2.54, 9.41], "Ga38": [8.85, 3.68, 7.09], "Ga40": [1.36, 9.23, 5.81], "O42": [0.38, -0.24, 6.84], "O44": [-0.42, 0.46, 0.41], "O56": [1.95, 2.92, 1.0], "O64": [10.29, 9.29, 9.19], "O78": [0.95, 1.79, 9.18], "O96": [9.64, 7.9, 6.09], "O100": [1.06, 1.75, 5.0], "O103": [1.2, 7.9, 4.44], "Mo105": [10.03, 2.02, 9.84]}}, {"charge": "+2", "unpaired_electrons": 1, "carriers": "on or beside the defect", "lowest_of_the_charges_tried_at_fermi_levels": "above 1.45 eV and below 2.49 eV", "formation_energy_in_r2scan_ev": -2.39, "correction_included_in_hse06_ev": 0.81, "bonds_of_the_added_Mo": "O at 1.75, O at 1.91, O at 1.96, O at 1.98, O at 2.03, O at 2.38 Å", "atoms_with_most_spin": [{"atom": "Mo105", "spin": 0.81}], "unpaired_electrons_tried_in_either_method": [1], "starts": {"HSE06": 1, "r²SCAN": 10}, "largest_force_ev_per_angstrom": 0.044, "relaxed_positions_of_atoms_that_moved_over_0.15_angstrom": {"Ga10": [7.71, 6.6, 6.28], "Ga14": [1.21, 4.92, 9.21], "Ga16": [7.66, 3.76, 4.3], "Ga19": [9.62, 4.0, 2.13], "Ga22": [0.89, 1.58, 7.21], "Ga24": [3.7, 2.75, 8.35], "Ga27": [0.78, 6.54, 1.2], "Ga29": [9.29, 5.94, 8.88], "Ga31": [2.4, 4.32, 2.18], "O42": [0.38, -0.16, 6.97], "O44": [-0.27, 0.4, 0.33], "O49": [2.15, 5.56, 0.27], "O56": [1.82, 2.86, 1.11], "O62": [6.84, 6.28, 1.24], "O64": [10.22, 9.01, 9.22], "O76": [9.66, 6.21, 0.15], "O78": [1.08, 1.83, 9.18], "O79": [8.94, 1.95, 8.7], "O82": [0.49, 6.53, 8.71], "O88": [2.03, 8.26, 7.05], "O89": [2.84, 4.36, 8.76], "O98": [8.93, 5.52, 7.12], "O100": [1.09, 1.76, 5.03], "O101": [10.16, 4.1, 9.22], "Mo105": [10.33, 2.23, 9.98]}}, {"charge": "+1", "unpaired_electrons": 2, "carriers": "on or beside the defect", "lowest_of_the_charges_tried_at_fermi_levels": "above 2.49 eV and below 3.34 eV", "formation_energy_in_r2scan_ev": -0.58, "correction_included_in_hse06_ev": 0.27, "bonds_of_the_added_Mo": "O at 1.86, O at 2.02, O at 2.02, O at 2.03, O at 2.06, O at 2.30 Å", "atoms_with_most_spin": [{"atom": "Mo105", "spin": 1.6}], "other_minima": [{"uncorrected_energy_over_this_in_hse06_ev": 0.15, "unpaired_electrons": 2}], "unpaired_electrons_tried_in_either_method": [0, 2], "starts": {"HSE06": 2, "r²SCAN": 15}, "largest_force_ev_per_angstrom": 0.033, "relaxed_positions_of_atoms_that_moved_over_0.15_angstrom": {"Ga10": [7.72, 6.55, 6.28], "Ga14": [1.23, 4.96, 9.2], "Ga15": [8.07, 7.19, 0.15], "Ga16": [7.68, 3.76, 4.33], "Ga18": [3.62, 5.82, 9.97], "Ga19": [9.58, 4.03, 2.15], "Ga22": [0.86, 1.54, 7.42], "Ga24": [3.59, 2.75, 8.32], "Ga25": [8.67, 10.17, 9.67], "Ga27": [0.77, 6.54, 1.2], "Ga29": [9.27, 5.87, 8.86], "Ga36": [4.87, 4.86, 5.82], "O44": [-0.23, 0.4, 0.42], "O49": [2.16, 5.6, 0.26], "O56": [1.88, 2.89, 1.14], "O62": [6.86, 6.33, 1.21], "O64": [10.26, 9.1, 9.16], "O74": [5.97, 1.67, 8.31], "O76": [9.66, 6.22, 0.13], "O78": [1.17, 1.75, 9.22], "O79": [8.99, 1.94, 8.66], "O81": [4.82, 3.56, 7.12], "O82": [0.46, 6.55, 8.69], "O88": [2.03, 8.27, 7.04], "O89": [2.84, 4.41, 8.74], "O98": [8.95, 5.45, 7.09], "O101": [10.21, 4.11, 9.23], "Mo105": [10.41, 2.29, 10.11]}}, {"charge": "0", "unpaired_electrons": 3, "carriers": "on or beside the defect", "lowest_of_the_charges_tried_at_fermi_levels": "above 3.34 eV", "formation_energy_in_r2scan_ev": 1.99, "bonds_of_the_added_Mo": "O at 2.01, O at 2.03, O at 2.04, O at 2.09, O at 2.11, O at 2.56 Å", "atoms_with_most_spin": [{"atom": "Mo105", "spin": 2.34}, {"atom": "O95", "spin": 0.12, "from_the_added_atom_angstrom": 2.0, "bonds": "Ga at 1.81, Ga at 1.87, Mo at 2.01 Å"}, {"atom": "O44", "spin": 0.11, "from_the_added_atom_angstrom": 2.1, "bonds": "Ga at 1.93, Ga at 1.95, Mo at 2.09, Ga at 2.23 Å"}, {"atom": "O78", "spin": 0.1, "from_the_added_atom_angstrom": 2.0, "bonds": "Ga at 1.83, Mo at 2.03, Ga at 2.06 Å"}], "unpaired_electrons_tried_in_either_method": [1, 3], "starts": {"HSE06": 1, "r²SCAN": 12}, "largest_force_ev_per_angstrom": 0.039, "relaxed_positions_of_atoms_that_moved_over_0.15_angstrom": {"O44": [-0.41, 0.18, 0.63], "O78": [1.18, 1.92, 9.25], "O95": [9.31, 2.65, 1.19], "Mo105": [10.13, 2.11, 10.18]}}, {"charge": "−1", "unpaired_electrons": 0, "carriers": "on or beside the defect", "formation_energy_in_r2scan_ev": 5.44, "correction_included_in_hse06_ev": 0.0, "bonds_of_the_added_Mo": "O at 1.96, O at 1.97, O at 1.98, O at 2.12, O at 2.28, Ga at 2.51, Ga at 2.58 Å", "other_minima": [{"uncorrected_energy_over_this_in_hse06_ev": -0.05, "unpaired_electrons": 2, "carriers": "some away from the defect"}, {"uncorrected_energy_over_this_in_hse06_ev": -0.04, "unpaired_electrons": 4, "carriers": "some away from the defect"}], "unpaired_electrons_tried_in_either_method": [0, 2, 4], "starts": {"HSE06": 3, "r²SCAN": 16}, "largest_force_ev_per_angstrom": 0.025, "relaxed_positions_of_atoms_that_moved_over_0.15_angstrom": {"Ga6": [1.23, 9.7, 0.34], "Ga9": [3.24, 1.5, 0.82], "Ga11": [6.22, 2.15, 6.68], "Ga16": [7.74, 3.83, 4.27], "Ga19": [9.53, 4.24, 1.9], "Ga22": [0.68, 1.68, 7.52], "Ga24": [3.58, 2.67, 8.22], "Ga26": [7.53, 2.45, 9.54], "Ga35": [10.09, 0.88, 3.76], "Ga36": [4.91, 4.8, 5.83], "Ga38": [9.12, 3.55, 7.21], "Ga39": [2.7, 1.33, 5.17], "O44": [-0.18, 0.2, 0.87], "O47": [6.09, 5.87, 6.84], "O50": [9.51, 3.27, 3.68], "O52": [3.91, 1.61, 9.76], "O53": [7.14, 0.61, 10.65], "O54": [4.61, 1.39, 2.07], "O55": [2.38, 10.54, 1.55], "O64": [10.37, 9.48, 9.11], "O74": [6.27, 1.63, 8.44], "O75": [0.16, 9.92, 3.51], "O77": [2.54, 1.72, 7.02], "O79": [9.44, 1.79, 7.98], "O81": [4.89, 3.43, 7.1], "O83": [6.89, 2.97, 0.56], "O84": [4.3, 2.0, 4.76], "O87": [0.21, 3.31, 6.64], "O95": [9.45, 2.57, 1.1], "O100": [1.03, 1.85, 4.48], "Mo105": [9.91, 1.8, 10.05]}}]}